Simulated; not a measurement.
{"material": "VIr on H-terminated diamond(111)", "family": "contacts to diamond", "design": {"semiconductor": "diamond", "face": "(111)", "contact": "VIr", "termination": "H"}, "name": "VIr on H-terminated diamond(111)", "semiconductor": "diamond", "semiconductor_face": "(111)", "contact": "VIr", "contact_structure": "relaxed from COD 2310206", "contact_space_group": "Cmmm", "spin": "none, so any magnetic order is left out", "terminating_element": "H", "segregated_element": null, "method": "Periodic cells of alternating semiconductor and contact, each with two interfaces and its own orientation of the contact, which takes the strain. The learned potential PET-MAD chose each cell's endings and arrangement. Our DFT code then relaxed all but the semiconductor's middle in r²SCAN (PAW, 480 eV). A barrier joins r²SCAN's Fermi level to the bulk's HSE06 band edges through the electrostatic potential in that middle, with spin–orbit coupling in the valence edge. It and the interface energy are means of the cell's two interfaces. The interface energy is against the bulk semiconductor and the strained contact, whose strain energy is the learned potential's, at the chemical potentials given, which are in the middle of any range that is left free, and against the pure element for any added atoms. That with no reservoir has each cell at the potentials that favour it least, of those that the two crystals allow. A relaxation has settled once its forces are under 0.12 eV/Å and the next step promises under 0.03 eV, or once they are under 0.35 eV/Å and two steps have gained under 0.03 eV.", "check_against_measurements": {"summary": "This method failed its comparison with measurements on such contacts. Against published hole barriers of 38 contacts on bare or terminated diamond, it was 0.62 eV off (root mean square), and 0.31 eV too high on average. The difference between two contacts or terminations was 0.66 eV off, which ties with the 0.67 eV of predicting none. Compounds and interface energies are unchecked. That comparison came before terminated faces were made to keep their order, and a rerun of most of those cases was no better. The calculated gap is 5.30 eV, against a measured 5.47 (as quoted by Baumann and Nemanich, Journal of Applied Physics 83, 2072, 1998). So these values are this method's, and aren't known to be a real contact's.", "properties": {}}, "notes": ["every interface is clean and at 0 K; the search lets the outer 3 to 4 Å of each crystal mix, which for a reactive metal can take up most or all of the contact, as that may be only 11 Å thick", "the search is short and can miss the lowest arrangement, and the barriers have no image lowering or band bending", "the k-mesh is shifted to leave out the zone's centre, so states at a band's very edge aren't sampled; a negative barrier means that the Fermi level lies in the band, and its size is rough", "VASP supplied the band edges' small steps from the k-mesh to the true extrema, and the spin–orbit shift", "each face has one terminating atom for each of its outer atoms, and the search favoured arrangements that keep that layer on it under the contact"], "electron_barrier_eV": 4.42, "hole_barrier_eV": 0.88, "hse06_band_gap_eV": 5.3, "interface_energy_J_per_m2": 1.77, "interface_energy_with_no_reservoir_J_per_m2": 1.89, "values_are": "means over the cells", "cells_without_a_result": 0, "barrier_standard_error_eV": 0.1, "barrier_standard_error_is": "from these cells' scatter", "chemical_potentials_against_the_elements_eV": {"C": 0.0, "V": -0.61, "Ir": -0.61}, "cells": [{"contact_face": "(111)", "contact_strains_percent": [4.8, 2.6], "area_angstrom2": 49.4, "formula": "C198H18Ir24V24", "electron_barrier_eV": 4.49, "hole_barrier_eV": 0.81, "interface_energy_J_per_m2": 1.89, "k_mesh": [4, 4, 1], "largest_force_eV_per_angstrom": 0.216, "relaxation_settled": true, "thickest_mixed_layer_angstrom": 0.0, "contact_atoms": 48, "contact_atoms_over_3.6_angstrom_from_the_semiconductors": 44, "structure_from_the_learned_potential": {"lattice_angstrom": [[-1.259, 6.541, 0.0], [-7.553, 0.0, 0.0], [-2.454, -1.293, 39.935]], "species": ["V", "V", "Ir", "Ir", "Ir", "Ir", "V", "V", "Ir", "Ir", "V", "V", "V", "V", "Ir", "Ir", "H", "H", "H", "H", "H", "H", "H", "H", "H", "C", "C", "C", "C", "C", "C", "C", "C", "C", "C", "C", "C", "C", "C", "C", "C", "C", "C", "C", "C", "C", "C", "C", "C", "C", "C", "C", "C", "C", "C", "C", "C", "C", "C", "C", "C", "C", "C", "C", "C", "C", "C", "C", "C", "C", "C", "C", "C", "C", "C", "C", "C", "C", "C", "C", "C", "C", "C", "C", "C", "C", "C", "C", "C", "C", "C", "C", "C", "C", "C", "C", "C", "C", "C", "C", "C", "C", "C", "C", "C", "C", "C", "C", "C", "C", "C", "C", "C", "C", "C", "C", "C", "C", "C", "C", "C", "C", "C", "C", "C", "C", "C", "C", "C", "C", "C", "C", "C", "C", "C", "C", "C", "C", "C", "C", "C", "C", "C", "C", "C", "C", "C", "C", "C", "C", "C", "C", "C", "C", "C", "C", "C", "C", "C", "C", "C", "C", "C", "C", "C", "C", "C", "C", "C", "C", "C", "C", "C", "C", "C", "C", "C", "C", "C", "C", "C", "C", "C", "C", "C", "C", "C", "C", "C", "C", "C", "C", "C", "C", "C", "C", "C", "C", "C", "C", "C", "C", "C", "C", "C", "C", "C", "C", "C", "C", "C", "C", "C", "C", "C", "C", "C", "C", "C", "C", "C", "C", "C", "H", "H", "H", "H", "H", "H", "H", "H", "H", "Ir", "Ir", "V", "V", "V", "V", "Ir", "Ir", "V", "V", "Ir", "Ir", "Ir", "Ir", "V", "V", "Ir", "Ir", "V", "V", "V", "V", "Ir", "Ir", "Ir", "Ir", "V", "V", "V", "V", "Ir", "Ir"], "cartesian_positions_angstrom": [[-5.233, 5.904, -16.958], [-0.827, 2.636, -16.957], [-5.926, 1.246, -16.984], [-2.776, 4.517, -16.981], [-3.161, 1.715, -16.1], [-7.57, 4.993, -16.096], [-5.151, 3.609, -16.077], [-0.748, 0.341, -16.075], [-7.214, 2.462, -14.711], [-4.068, 5.728, -14.709], [-5.113, 0.701, -14.606], [-1.966, 3.978, -14.602], [-6.314, 4.747, -13.995], [-1.898, 1.478, -13.997], [-4.203, 2.951, -13.916], [-8.613, 6.234, -13.908], [-8.795, 6.533, -11.633], [-3.788, 2.194, -11.62], [-5.031, 0.005, -11.603], [-3.777, 6.527, -11.602], [-1.237, 2.191, -11.614], [-6.287, 2.182, -11.609], [-5.016, 4.344, -11.603], [-2.526, 4.362, -11.605], [-7.562, 4.363, -11.603], [-6.289, 2.18, -10.508], [-2.512, 0.0, -10.497], [-5.028, 0.0, -10.499], [-2.511, 4.36, -10.503], [-8.803, 6.536, -10.504], [-3.773, 2.185, -10.503], [-1.251, 2.177, -10.502], [-7.544, 4.359, -10.496], [-5.03, 4.36, -10.491], [-1.248, 0.722, -10.024], [-6.29, 0.727, -10.024], [-7.545, 2.905, -10.019], [-2.512, 2.905, -10.022], [-1.252, 5.086, -10.022], [-3.77, 5.087, -10.017], [-3.77, 0.731, -10.021], [-6.286, 5.088, -10.014], [-5.032, 2.906, -10.016], [-1.254, 0.722, -8.475], [-6.29, 0.726, -8.476], [-7.549, 2.908, -8.474], [-6.289, 5.086, -8.469], [-3.773, 0.733, -8.475], [-2.512, 2.906, -8.476], [-3.773, 5.088, -8.475], [-1.254, 5.087, -8.474], [-5.034, 2.908, -8.472], [-3.771, 3.634, -7.961], [-1.254, 3.634, -7.958], [-5.033, 1.456, -7.96], [-7.55, 1.454, -7.966], [-7.548, 5.814, -7.962], [-2.514, 5.811, -7.96], [-2.51, 1.453, -7.96], [-6.292, 3.633, -7.959], [-5.031, 5.818, -7.962], [-5.034, 1.455, -6.418], [-3.775, 3.637, -6.42], [-7.555, 5.816, -6.419], [-7.554, 1.45, -6.423], [-1.258, 3.636, -6.416], [-5.035, 5.819, -6.418], [-2.514, 5.816, -6.417], [-2.514, 1.454, -6.416], [-6.294, 3.636, -6.419], [-6.295, 2.181, -5.911], [-3.774, 2.183, -5.908], [-7.551, 4.363, -5.905], [-1.255, 2.183, -5.905], [-5.037, 0.002, -5.906], [-2.514, 0.0, -5.904], [-1.257, 6.542, -5.901], [-2.516, 4.362, -5.906], [-5.035, 4.362, -5.906], [-3.773, 2.182, -4.367], [-7.554, 4.36, -4.365], [-6.296, 2.184, -4.372], [-5.038, -0.001, -4.365], [-1.257, 2.182, -4.366], [-5.033, 4.362, -4.364], [-2.516, 4.362, -4.366], [-1.259, 6.542, -4.363], [-2.515, 0.003, -4.366], [-5.035, 2.906, -3.854], [-6.294, 5.086, -3.854], [-6.295, 0.732, -3.853], [-2.515, 2.909, -3.852], [-3.773, 5.091, -3.855], [-3.777, 0.727, -3.856], [-7.552, 2.908, -3.852], [-1.258, 5.087, -3.853], [-1.258, 0.729, -3.851], [-5.036, 2.907, -2.313], [-6.294, 5.088, -2.313], [-6.294, 0.727, -2.313], [-2.518, 2.907, -2.313], [-3.777, 5.088, -2.313], [-3.777, 0.727, -2.313], [-7.553, 2.907, -2.313], [-1.259, 5.088, -2.313], [-1.259, 0.727, -2.313], [-3.777, 3.634, -1.799], [-5.036, 5.814, -1.799], [-5.036, 1.454, -1.799], [-1.259, 3.634, -1.799], [-2.518, 5.814, -1.799], [-2.518, 1.454, -1.799], [-6.294, 3.634, -1.799], [-7.553, 5.814, -1.799], [-7.553, 1.454, -1.799], [-3.777, 3.634, -0.257], [-5.036, 5.814, -0.257], [-5.036, 1.454, -0.257], [-1.259, 3.634, -0.257], [-2.518, 5.814, -0.257], [-2.518, 1.454, -0.257], [-6.294, 3.634, -0.257], [-7.553, 5.814, -0.257], [-7.553, 1.454, -0.257], [-2.518, 4.361, 0.257], [-3.777, 6.541, 0.257], [-3.777, 2.18, 0.257], [-7.553, 4.361, 0.257], [-1.259, 6.541, 0.257], [-1.259, 2.18, 0.257], [-5.036, 4.361, 0.257], [-6.294, 6.541, 0.257], [-6.294, 2.18, 0.257], [-2.518, 4.361, 1.799], [-3.777, 6.541, 1.799], [-3.777, 2.18, 1.799], [-7.553, 4.361, 1.799], [-1.259, 6.541, 1.799], [-1.259, 2.18, 1.799], [-5.036, 4.361, 1.799], [-6.294, 6.541, 1.799], [-6.294, 2.18, 1.799], [-1.259, 5.088, 2.313], [-1.259, 0.727, 2.313], [-2.518, 2.907, 2.313], [-6.294, 5.088, 2.313], [-6.294, 0.727, 2.313], [-7.553, 2.907, 2.313], [-3.777, 5.088, 2.313], [-3.777, 0.727, 2.313], [-5.036, 2.907, 2.313], [-1.255, 5.09, 3.854], [-1.258, 0.728, 3.853], [-2.515, 2.912, 3.854], [-6.295, 5.088, 3.853], [-6.295, 0.728, 3.853], [-7.55, 2.906, 3.852], [-3.776, 5.086, 3.852], [-3.777, 0.73, 3.853], [-5.036, 2.904, 3.854], [-3.777, 3.633, 4.366], [-1.253, 3.636, 4.366], [-2.518, 1.456, 4.364], [-5.036, 1.45, 4.371], [-7.55, 5.817, 4.367], [-2.517, 5.815, 4.366], [-5.035, 5.816, 4.364], [-6.295, 3.635, 4.366], [-7.553, 1.454, 4.368], [-3.778, 3.635, 5.907], [-7.556, 5.817, 5.905], [-1.262, 3.635, 5.905], [-2.522, 1.455, 5.903], [-5.04, 1.456, 5.911], [-2.52, 5.815, 5.909], [-7.557, 1.457, 5.91], [-5.042, 5.82, 5.904], [-6.3, 3.638, 5.905], [-2.518, 4.36, 6.419], [-0.001, 0.002, 6.423], [-3.778, 2.18, 6.42], [-1.266, 2.183, 6.418], [-7.558, 4.364, 6.42], [-6.298, 2.187, 6.422], [-2.524, 0.002, 6.414], [-6.299, 6.543, 6.42], [-5.039, 4.365, 6.414], [-6.294, 2.189, 7.964], [-1.262, 2.181, 7.96], [-7.555, 0.001, 7.965], [-3.778, 2.183, 7.963], [-7.556, 4.366, 7.963], [-2.519, 4.365, 7.962], [-3.778, 6.54, 7.956], [-5.036, 4.365, 7.959], [-6.299, 6.549, 7.961], [-1.261, 5.091, 8.476], [-7.557, 2.909, 8.47], [-1.262, 0.726, 8.474], [-6.299, 0.735, 8.476], [-3.778, 5.089, 8.475], [-2.518, 2.909, 8.475], [-6.294, 5.094, 8.47], [-5.034, 2.911, 8.475], [-3.777, 0.728, 8.475], [-7.557, 2.91, 10.015], [-1.262, 5.092, 10.018], [-1.262, 0.729, 10.021], [-3.778, 5.089, 10.022], [-6.301, 5.094, 10.015], [-2.522, 2.912, 10.02], [-5.041, 2.912, 10.022], [-6.302, 0.735, 10.025], [-3.78, 0.734, 10.024], [-1.261, 3.637, 10.494], [-6.301, 3.641, 10.5], [-2.52, 5.815, 10.5], [-5.039, 5.819, 10.495], [-5.04, 1.46, 10.505], [-7.562, 1.459, 10.509], [-3.781, 3.636, 10.506], [-2.52, 1.458, 10.502], [-7.558, 5.819, 10.507], [-6.288, 3.64, 11.608], [-1.279, 3.645, 11.606], [-7.552, 1.451, 11.613], [-3.772, 3.638, 11.609], [-7.565, 5.809, 11.607], [-2.508, 1.48, 11.607], [-5.035, 5.812, 11.606], [-2.506, 5.805, 11.62], [-5.054, 1.475, 11.636], [-2.164, 5.141, 13.896], [-5.301, 1.851, 13.894], [-7.614, 3.338, 13.972], [-3.21, 0.069, 13.978], [-7.538, 0.844, 14.59], [-4.391, 4.108, 14.588], [-2.304, 2.36, 14.688], [-6.71, 5.624, 14.689], [-1.216, 4.474, 16.053], [-4.361, 1.2, 16.057], [-6.35, 3.093, 16.074], [-3.203, 6.373, 16.082], [-3.591, 3.568, 16.966], [-6.736, 0.298, 16.967], [-5.546, 5.448, 16.939], [-1.139, 2.182, 16.941], [-7.449, 4.218, 18.339], [-3.043, 0.949, 18.341], [-5.47, 2.302, 18.404], [-2.323, 5.573, 18.404], [-5.37, 0.049, 19.238], [-2.224, 3.319, 19.237], [-4.666, 4.697, 19.287], [-0.259, 1.427, 19.288], [-1.013, 5.368, 20.629], [-4.16, 2.098, 20.63], [-6.603, 3.474, 20.68], [-2.197, 0.203, 20.679], [-6.502, 1.22, 21.513], [-3.356, 4.491, 21.512], [-5.78, 5.845, 21.577], [-1.376, 2.575, 21.578]]}, "structure_relaxed_in_r2scan": {"lattice_angstrom": [[-1.259, 6.541, 0.0], [-7.553, 0.0, 0.0], [-2.452, -1.276, 39.969]], "species": ["V", "V", "Ir", "Ir", "Ir", "Ir", "V", "V", "Ir", "Ir", "V", "V", "V", "V", "Ir", "Ir", "H", "H", "H", "H", "H", "H", "H", "H", "H", "C", "C", "C", "C", "C", "C", "C", "C", "C", "C", "C", "C", "C", "C", "C", "C", "C", "C", "C", "C", "C", "C", "C", "C", "C", "C", "C", "C", "C", "C", "C", "C", "C", "C", "C", "C", "C", "C", "C", "C", "C", "C", "C", "C", "C", "C", "C", "C", "C", "C", "C", "C", "C", "C", "C", "C", "C", "C", "C", "C", "C", "C", "C", "C", "C", "C", "C", "C", "C", "C", "C", "C", "C", "C", "C", "C", "C", "C", "C", "C", "C", "C", "C", "C", "C", "C", "C", "C", "C", "C", "C", "C", "C", "C", "C", "C", "C", "C", "C", "C", "C", "C", "C", "C", "C", "C", "C", "C", "C", "C", "C", "C", "C", "C", "C", "C", "C", "C", "C", "C", "C", "C", "C", "C", "C", "C", "C", "C", "C", "C", "C", "C", "C", "C", "C", "C", "C", "C", "C", "C", "C", "C", "C", "C", "C", "C", "C", "C", "C", "C", "C", "C", "C", "C", "C", "C", "C", "C", "C", "C", "C", "C", "C", "C", "C", "C", "C", "C", "C", "C", "C", "C", "C", "C", "C", "C", "C", "C", "C", "C", "C", "C", "C", "C", "C", "C", "C", "C", "C", "C", "C", "C", "C", "C", "C", "C", "C", "C", "H", "H", "H", "H", "H", "H", "H", "H", "H", "Ir", "Ir", "V", "V", "V", "V", "Ir", "Ir", "V", "V", "Ir", "Ir", "Ir", "Ir", "V", "V", "Ir", "Ir", "V", "V", "V", "V", "Ir", "Ir", "Ir", "Ir", "V", "V", "V", "V", "Ir", "Ir"], "cartesian_positions_angstrom": [[-5.243, 5.926, -16.98], [-0.838, 2.655, -16.978], [-5.912, 1.262, -17.011], [-2.763, 4.532, -17.01], [-3.174, 1.707, -16.121], [-7.582, 4.984, -16.119], [-5.113, 3.658, -16.162], [-0.709, 0.388, -16.157], [-7.176, 2.459, -14.748], [-4.029, 5.728, -14.745], [-5.163, 0.75, -14.653], [-2.01, 4.027, -14.649], [-6.218, 4.757, -14.093], [-1.815, 1.49, -14.09], [-4.22, 2.916, -13.965], [-8.629, 6.193, -13.952], [-8.805, 6.545, -11.629], [-3.778, 2.185, -11.622], [-5.038, 0.005, -11.619], [-3.775, 6.539, -11.623], [-1.263, 2.184, -11.619], [-6.291, 2.185, -11.616], [-5.026, 4.353, -11.617], [-2.522, 4.356, -11.617], [-7.569, 4.36, -11.618], [-6.293, 2.182, -10.513], [-2.516, 0.003, -10.518], [-5.033, 0.001, -10.514], [-2.518, 4.358, -10.512], [-8.811, 6.542, -10.504], [-3.778, 2.184, -10.506], [-1.262, 2.182, -10.509], [-7.553, 4.36, -10.512], [-5.038, 4.361, -10.505], [-1.259, 0.73, -10.029], [-6.292, 0.727, -10.028], [-7.554, 2.907, -10.027], [-2.519, 2.908, -10.025], [-1.259, 5.087, -10.027], [-3.777, 5.089, -10.03], [-3.776, 0.729, -10.028], [-6.296, 5.089, -10.027], [-5.036, 2.909, -10.023], [-1.258, 0.727, -8.475], [-6.298, 0.729, -8.476], [-7.556, 2.907, -8.477], [-6.295, 5.092, -8.477], [-3.776, 0.728, -8.477], [-2.518, 2.908, -8.474], [-3.779, 5.089, -8.479], [-1.26, 5.088, -8.475], [-5.037, 2.911, -8.474], [-3.777, 3.636, -7.965], [-1.26, 3.634, -7.964], [-5.036, 1.455, -7.968], [-7.554, 1.456, -7.961], [-7.555, 5.818, -7.966], [-2.519, 5.814, -7.965], [-2.518, 1.454, -7.965], [-6.298, 3.637, -7.966], [-5.036, 5.817, -7.964], [-5.038, 1.458, -6.423], [-3.778, 3.636, -6.422], [-7.558, 5.815, -6.425], [-7.554, 1.454, -6.418], [-1.26, 3.636, -6.422], [-5.038, 5.819, -6.422], [-2.519, 5.816, -6.424], [-2.519, 1.455, -6.422], [-6.3, 3.638, -6.422], [-6.296, 2.185, -5.91], [-3.777, 2.182, -5.91], [-7.556, 4.364, -5.907], [-1.261, 2.182, -5.908], [-5.04, 0.003, -5.911], [-2.518, 0.002, -5.911], [-1.262, 6.54, -5.905], [-2.518, 4.364, -5.91], [-5.039, 4.364, -5.911], [-3.774, 2.181, -4.368], [-7.554, 4.362, -4.368], [-6.294, 2.181, -4.369], [-5.035, 0.003, -4.368], [-1.258, 2.181, -4.367], [-5.037, 4.363, -4.368], [-2.516, 4.362, -4.367], [-1.26, 6.54, -4.364], [-2.514, -0.0, -4.368], [-5.036, 2.906, -3.855], [-6.297, 5.09, -3.853], [-6.296, 0.727, -3.855], [-2.516, 2.908, -3.855], [-3.776, 5.086, -3.852], [-3.775, 0.727, -3.854], [-7.552, 2.909, -3.857], [-1.257, 5.089, -3.853], [-1.256, 0.729, -3.854], [-5.036, 2.907, -2.313], [-6.294, 5.088, -2.313], [-6.294, 0.727, -2.313], [-2.518, 2.907, -2.313], [-3.777, 5.088, -2.313], [-3.777, 0.727, -2.313], [-7.553, 2.907, -2.313], [-1.259, 5.088, -2.313], [-1.259, 0.727, -2.313], [-3.777, 3.634, -1.799], [-5.036, 5.814, -1.799], [-5.036, 1.454, -1.799], [-1.259, 3.634, -1.799], [-2.518, 5.814, -1.799], [-2.518, 1.454, -1.799], [-6.294, 3.634, -1.799], [-7.553, 5.814, -1.799], [-7.553, 1.454, -1.799], [-3.777, 3.634, -0.257], [-5.036, 5.814, -0.257], [-5.036, 1.454, -0.257], [-1.259, 3.634, -0.257], [-2.518, 5.814, -0.257], [-2.518, 1.454, -0.257], [-6.294, 3.634, -0.257], [-7.553, 5.814, -0.257], [-7.553, 1.454, -0.257], [-2.518, 4.361, 0.257], [-3.777, 6.541, 0.257], [-3.777, 2.18, 0.257], [-7.553, 4.361, 0.257], [-1.259, 6.541, 0.257], [-1.259, 2.18, 0.257], [-5.036, 4.361, 0.257], [-6.294, 6.541, 0.257], [-6.294, 2.18, 0.257], [-2.518, 4.361, 1.799], [-3.777, 6.541, 1.799], [-3.777, 2.18, 1.799], [-7.553, 4.361, 1.799], [-1.259, 6.541, 1.799], [-1.259, 2.18, 1.799], [-5.036, 4.361, 1.799], [-6.294, 6.541, 1.799], [-6.294, 2.18, 1.799], [-1.259, 5.088, 2.313], [-1.259, 0.727, 2.313], [-2.518, 2.907, 2.313], [-6.294, 5.088, 2.313], [-6.294, 0.727, 2.313], [-7.553, 2.907, 2.313], [-3.777, 5.088, 2.313], [-3.777, 0.727, 2.313], [-5.036, 2.907, 2.313], [-1.26, 5.087, 3.854], [-1.257, 0.725, 3.855], [-2.516, 2.906, 3.855], [-6.293, 5.086, 3.853], [-6.294, 0.726, 3.854], [-7.553, 2.904, 3.855], [-3.774, 5.089, 3.854], [-3.774, 0.727, 3.856], [-5.032, 2.906, 3.853], [-3.775, 3.635, 4.368], [-1.257, 3.634, 4.368], [-2.515, 1.453, 4.371], [-5.035, 1.453, 4.365], [-7.552, 5.813, 4.366], [-2.517, 5.814, 4.371], [-5.035, 5.814, 4.367], [-6.292, 3.631, 4.365], [-7.552, 1.451, 4.368], [-3.777, 3.635, 5.91], [-7.553, 5.813, 5.908], [-1.257, 3.635, 5.91], [-2.519, 1.454, 5.914], [-5.037, 1.454, 5.907], [-2.52, 5.812, 5.912], [-7.552, 1.452, 5.91], [-5.035, 5.814, 5.908], [-6.293, 3.631, 5.908], [-2.519, 4.359, 6.426], [0.0, -0.003, 6.421], [-3.779, 2.181, 6.423], [-1.257, 2.18, 6.421], [-7.55, 4.361, 6.422], [-6.295, 2.179, 6.424], [-2.52, -0.001, 6.424], [-6.294, 6.54, 6.42], [-5.035, 4.361, 6.422], [-6.291, 2.177, 7.964], [-1.256, 2.178, 7.963], [-7.553, -0.002, 7.966], [-3.775, 2.18, 7.967], [-7.549, 4.358, 7.964], [-2.516, 4.358, 7.968], [-3.773, 6.543, 7.968], [-5.032, 4.362, 7.965], [-6.292, 6.54, 7.965], [-1.255, 5.084, 8.475], [-7.549, 2.904, 8.473], [-1.256, 0.727, 8.478], [-6.292, 0.726, 8.474], [-3.773, 5.088, 8.477], [-2.513, 2.905, 8.479], [-6.291, 5.087, 8.478], [-5.036, 2.908, 8.476], [-3.775, 0.724, 8.479], [-7.549, 2.908, 10.024], [-1.257, 5.087, 10.025], [-1.262, 0.729, 10.029], [-3.775, 5.085, 10.029], [-6.29, 5.086, 10.029], [-2.52, 2.904, 10.03], [-5.033, 2.907, 10.028], [-6.294, 0.73, 10.027], [-3.776, 0.728, 10.031], [-1.257, 3.632, 10.504], [-6.291, 3.633, 10.512], [-2.516, 5.814, 10.504], [-5.032, 5.817, 10.508], [-5.035, 1.456, 10.508], [-7.555, 1.455, 10.512], [-3.777, 3.633, 10.517], [-2.522, 1.452, 10.522], [-7.55, 5.814, 10.507], [-6.278, 3.628, 11.618], [-1.268, 3.635, 11.617], [-7.542, 1.452, 11.617], [-3.776, 3.636, 11.621], [-7.556, 5.803, 11.61], [-2.528, 1.463, 11.627], [-5.042, 5.814, 11.618], [-2.513, 5.82, 11.623], [-5.044, 1.461, 11.633], [-2.153, 5.165, 13.959], [-5.292, 1.883, 13.95], [-7.709, 3.322, 14.09], [-3.296, 0.044, 14.089], [-7.501, 0.789, 14.651], [-4.36, 4.049, 14.648], [-2.343, 2.349, 14.743], [-6.748, 5.618, 14.745], [-1.259, 4.419, 16.157], [-4.404, 1.147, 16.156], [-6.342, 3.092, 16.115], [-3.196, 6.369, 16.119], [-3.608, 3.544, 17.007], [-6.754, 0.273, 17.008], [-5.534, 5.421, 16.975], [-1.129, 2.151, 16.976], [-7.447, 4.216, 18.371], [-3.043, 0.946, 18.373], [-5.473, 2.294, 18.442], [-2.325, 5.565, 18.442], [-5.374, 0.063, 19.255], [-2.228, 3.333, 19.254], [-4.652, 4.696, 19.321], [-0.247, 1.425, 19.322], [-1.023, 5.374, 20.644], [-4.17, 2.104, 20.645], [-6.595, 3.467, 20.711], [-2.19, 0.196, 20.711], [-6.497, 1.234, 21.523], [-3.35, 4.505, 21.524], [-5.78, 5.854, 21.593], [-1.376, 2.584, 21.594]]}}, {"contact_face": "(111)", "contact_strains_percent": [4.8, 2.6], "area_angstrom2": 49.4, "formula": "C180H18Ir24V24", "electron_barrier_eV": 4.47, "hole_barrier_eV": 0.83, "interface_energy_J_per_m2": 1.88, "k_mesh": [4, 4, 1], "largest_force_eV_per_angstrom": 0.285, "relaxation_settled": true, "thickest_mixed_layer_angstrom": 0.0, "contact_atoms": 48, "contact_atoms_over_3.6_angstrom_from_the_semiconductors": 44, "structure_from_the_learned_potential": {"lattice_angstrom": [[-1.259, 6.541, 0.0], [-7.553, 0.0, 0.0], [-1.97, 0.161, 37.876]], "species": ["V", "V", "Ir", "Ir", "Ir", "Ir", "V", "V", "Ir", "Ir", "V", "V", "V", "V", "Ir", "Ir", "H", "H", "H", "H", "H", "H", "H", "H", "H", "C", "C", "C", "C", "C", "C", "C", "C", "C", "C", "C", "C", "C", "C", "C", "C", "C", "C", "C", "C", "C", "C", "C", "C", "C", "C", "C", "C", "C", "C", "C", "C", "C", "C", "C", "C", "C", "C", "C", "C", "C", "C", "C", "C", "C", "C", "C", "C", "C", "C", "C", "C", "C", "C", "C", "C", "C", "C", "C", "C", "C", "C", "C", "C", "C", "C", "C", "C", "C", "C", "C", "C", "C", "C", "C", "C", "C", "C", "C", "C", "C", "C", "C", "C", "C", "C", "C", "C", "C", "C", "C", "C", "C", "C", "C", "C", "C", "C", "C", "C", "C", "C", "C", "C", "C", "C", "C", "C", "C", "C", "C", "C", "C", "C", "C", "C", "C", "C", "C", "C", "C", "C", "C", "C", "C", "C", "C", "C", "C", "C", "C", "C", "C", "C", "C", "C", "C", "C", "C", "C", "C", "C", "C", "C", "C", "C", "C", "C", "C", "C", "C", "C", "C", "C", "C", "C", "C", "C", "C", "C", "C", "C", "C", "C", "C", "C", "C", "C", "C", "C", "C", "C", "C", "C", "C", "C", "C", "C", "C", "C", "H", "H", "H", "H", "H", "H", "H", "H", "H", "Ir", "Ir", "V", "V", "V", "V", "Ir", "Ir", "V", "V", "Ir", "Ir", "Ir", "Ir", "V", "V", "Ir", "Ir", "V", "V", "V", "V", "Ir", "Ir", "Ir", "Ir", "V", "V", "V", "V", "Ir", "Ir"], "cartesian_positions_angstrom": [[-1.114, 0.712, -16.952], [-5.52, 3.98, -16.949], [-7.971, 5.371, -16.979], [-3.568, 2.1, -16.977], [-6.329, 1.622, -16.089], [-3.183, 4.901, -16.096], [-1.195, 3.007, -16.074], [-5.6, 6.275, -16.074], [-2.282, 0.882, -14.704], [-6.689, 4.148, -14.704], [-1.229, 5.909, -14.604], [-4.378, 2.632, -14.601], [-7.599, 1.871, -13.989], [-4.451, 5.136, -13.995], [-2.142, 3.662, -13.912], [-5.283, 0.375, -13.905], [-5.046, 0.01, -11.628], [-5.048, 4.353, -11.611], [-2.502, 0.016, -11.614], [-6.292, 2.18, -11.605], [-3.768, 2.185, -11.611], [-7.57, 4.357, -11.607], [-2.505, 4.34, -11.616], [-1.286, 2.183, -11.607], [-1.272, 6.532, -11.605], [-3.781, 6.544, -10.509], [-5.046, 0.007, -10.498], [-7.564, 4.36, -10.506], [-3.781, 2.182, -10.508], [-5.046, 4.366, -10.499], [-6.304, 2.179, -10.498], [-1.272, 6.539, -10.501], [-2.524, 4.355, -10.498], [-1.264, 2.175, -10.496], [-6.308, 5.093, -10.024], [-3.783, 0.728, -10.023], [-6.308, 0.724, -10.02], [-3.783, 5.09, -10.025], [-5.042, 2.909, -10.023], [-7.562, 2.907, -10.014], [-2.521, 2.903, -10.016], [-1.266, 0.726, -10.015], [-1.269, 5.086, -10.017], [-6.305, 5.094, -8.473], [-3.79, 0.726, -8.474], [-5.042, 2.912, -8.475], [-3.785, 5.085, -8.473], [-6.299, 0.725, -8.472], [-7.558, 2.907, -8.468], [-2.522, 2.905, -8.467], [-1.264, 0.728, -8.469], [-1.267, 5.084, -8.466], [-5.045, 5.816, -7.96], [-6.3, 3.639, -7.959], [-2.526, 5.814, -7.958], [-7.564, 5.817, -7.958], [-2.529, 1.449, -7.962], [-3.783, 3.631, -7.956], [-7.556, 1.452, -7.96], [-5.045, 1.458, -7.959], [-1.263, 3.631, -7.958], [-5.04, 5.815, -6.418], [-2.524, 5.813, -6.416], [-3.779, 3.638, -6.413], [-6.299, 3.634, -6.415], [-2.521, 1.452, -6.422], [-1.262, 3.636, -6.417], [-7.56, 5.811, -6.416], [-7.556, 1.449, -6.419], [-5.038, 1.453, -6.416], [-5.042, -0.002, -5.909], [-2.519, 4.362, -5.9], [-3.778, 2.182, -5.905], [-1.262, 2.18, -5.907], [-5.04, 4.363, -5.902], [-7.557, 4.36, -5.897], [-2.522, -0.0, -5.906], [-6.298, 2.178, -5.905], [-0.006, -0.004, -5.903], [-5.037, 0.004, -4.37], [-3.78, 2.179, -4.365], [-2.52, 4.362, -4.363], [-1.263, 2.179, -4.367], [-7.555, 4.363, -4.359], [-5.034, 4.362, -4.364], [-8.816, 6.542, -4.365], [-2.522, -0.003, -4.368], [-6.294, 2.185, -4.366], [-5.036, 2.91, -3.852], [-6.294, 5.091, -3.855], [-6.298, 0.73, -3.856], [-2.521, 2.908, -3.853], [-3.777, 5.088, -3.852], [-3.778, 0.725, -3.852], [-7.557, 2.906, -3.854], [-1.263, 5.089, -3.852], [-1.265, 0.724, -3.855], [-5.036, 2.907, -2.313], [-6.294, 5.088, -2.313], [-6.294, 0.727, -2.313], [-2.518, 2.907, -2.313], [-3.777, 5.088, -2.313], [-3.777, 0.727, -2.313], [-7.553, 2.907, -2.313], [-1.259, 5.088, -2.313], [-1.259, 0.727, -2.313], [-3.777, 3.634, -1.799], [-5.036, 5.814, -1.799], [-5.036, 1.454, -1.799], [-1.259, 3.634, -1.799], [-2.518, 5.814, -1.799], [-2.518, 1.454, -1.799], [-6.294, 3.634, -1.799], [-7.553, 5.814, -1.799], [-7.553, 1.454, -1.799], [-3.777, 3.634, -0.257], [-5.036, 5.814, -0.257], [-5.036, 1.454, -0.257], [-1.259, 3.634, -0.257], [-2.518, 5.814, -0.257], [-2.518, 1.454, -0.257], [-6.294, 3.634, -0.257], [-7.553, 5.814, -0.257], [-7.553, 1.454, -0.257], [-2.518, 4.361, 0.257], [-3.777, 6.541, 0.257], [-3.777, 2.18, 0.257], [-7.553, 4.361, 0.257], [-1.259, 6.541, 0.257], [-1.259, 2.18, 0.257], [-5.036, 4.361, 0.257], [-6.294, 6.541, 0.257], [-6.294, 2.18, 0.257], [-2.518, 4.361, 1.799], [-3.777, 6.541, 1.799], [-3.777, 2.18, 1.799], [-7.553, 4.361, 1.799], [-1.259, 6.541, 1.799], [-1.259, 2.18, 1.799], [-5.036, 4.361, 1.799], [-6.294, 6.541, 1.799], [-6.294, 2.18, 1.799], [-1.259, 5.088, 2.313], [-1.259, 0.727, 2.313], [-2.518, 2.907, 2.313], [-6.294, 5.088, 2.313], [-6.294, 0.727, 2.313], [-7.553, 2.907, 2.313], [-3.777, 5.088, 2.313], [-3.777, 0.727, 2.313], [-5.036, 2.907, 2.313], [-1.258, 5.089, 3.854], [-1.259, 0.732, 3.853], [-2.519, 2.909, 3.852], [-6.294, 5.092, 3.854], [-6.298, 0.729, 3.854], [-7.553, 2.911, 3.853], [-3.776, 5.09, 3.853], [-3.776, 0.73, 3.852], [-5.036, 2.906, 3.852], [-5.034, 5.818, 4.365], [-7.553, 5.817, 4.367], [-2.517, 5.818, 4.362], [-1.26, 3.634, 4.367], [-6.293, 3.637, 4.365], [-3.778, 3.635, 4.365], [-7.555, 1.458, 4.368], [-5.036, 1.454, 4.368], [-2.519, 1.457, 4.368], [-5.034, 5.82, 5.906], [-7.558, 5.819, 5.906], [-2.519, 5.812, 5.904], [-1.261, 3.636, 5.907], [-6.296, 3.635, 5.905], [-5.037, 1.456, 5.909], [-3.78, 3.635, 5.905], [-7.559, 1.456, 5.908], [-2.518, 1.453, 5.909], [-2.521, 4.359, 6.42], [-7.555, 4.363, 6.416], [-7.559, 0.002, 6.42], [-3.776, 2.182, 6.422], [-5.037, 4.364, 6.418], [-1.262, 2.184, 6.424], [-6.299, 2.181, 6.422], [-2.513, 0.001, 6.425], [-5.038, -0.0, 6.419], [-7.556, 4.364, 7.963], [-5.038, 4.363, 7.967], [-6.298, 2.185, 7.97], [-2.522, 4.36, 7.971], [-8.813, 6.546, 7.972], [-3.784, 2.178, 7.972], [-6.297, 6.545, 7.965], [-1.26, 2.182, 7.977], [-2.518, -0.004, 7.975], [-6.298, 5.091, 8.442], [-1.261, 5.089, 8.448], [-2.525, 2.905, 8.447], [-3.78, 5.085, 8.458], [-6.293, 0.731, 8.451], [-3.778, 0.724, 8.455], [-1.26, 0.727, 8.454], [-7.555, 2.912, 8.454], [-5.041, 2.912, 8.452], [-3.783, 5.084, 9.561], [-1.273, 5.09, 9.557], [-6.297, 0.734, 9.556], [-7.549, 2.913, 9.554], [-6.28, 5.079, 9.554], [-3.781, 0.707, 9.56], [-2.512, 2.918, 9.559], [-5.054, 2.93, 9.571], [-1.251, 0.727, 9.585], [-1.046, 0.369, 11.84], [-5.445, 3.625, 11.847], [-3.143, 2.153, 11.922], [-7.554, 5.422, 11.915], [-3.212, 4.655, 12.531], [-6.361, 1.376, 12.536], [-5.316, 6.402, 12.639], [-0.908, 3.138, 12.639], [-1.995, 1.014, 14.004], [-6.399, 4.283, 14.003], [-1.262, 5.669, 14.023], [-4.407, 2.39, 14.03], [-4.025, 5.19, 14.912], [-7.174, 1.92, 14.914], [-2.073, 3.314, 14.882], [-5.22, 0.04, 14.885], [-3.315, 1.271, 16.289], [-7.723, 4.543, 16.288], [-5.296, 3.186, 16.352], [-2.15, 6.457, 16.35], [-5.398, 5.443, 17.179], [-0.992, 2.172, 17.181], [-6.103, 0.792, 17.236], [-2.954, 4.062, 17.235], [-2.202, 0.121, 18.577], [-6.609, 3.392, 18.577], [-4.166, 2.013, 18.627], [-8.572, 5.284, 18.626], [-4.269, 4.271, 19.455], [-7.416, 1.0, 19.456], [-6.248, 6.183, 19.523], [-1.84, 2.911, 19.525]]}, "structure_relaxed_in_r2scan": {"lattice_angstrom": [[-1.259, 6.541, 0.0], [-7.553, 0.0, 0.0], [-1.976, 0.154, 37.896]], "species": ["V", "V", "Ir", "Ir", "Ir", "Ir", "V", "V", "Ir", "Ir", "V", "V", "V", "V", "Ir", "Ir", "H", "H", "H", "H", "H", "H", "H", "H", "H", "C", "C", "C", "C", "C", "C", "C", "C", "C", "C", "C", "C", "C", "C", "C", "C", "C", "C", "C", "C", "C", "C", "C", "C", "C", "C", "C", "C", "C", "C", "C", "C", "C", "C", "C", "C", "C", "C", "C", "C", "C", "C", "C", "C", "C", "C", "C", "C", "C", "C", "C", "C", "C", "C", "C", "C", "C", "C", "C", "C", "C", "C", "C", "C", "C", "C", "C", "C", "C", "C", "C", "C", "C", "C", "C", "C", "C", "C", "C", "C", "C", "C", "C", "C", "C", "C", "C", "C", "C", "C", "C", "C", "C", "C", "C", "C", "C", "C", "C", "C", "C", "C", "C", "C", "C", "C", "C", "C", "C", "C", "C", "C", "C", "C", "C", "C", "C", "C", "C", "C", "C", "C", "C", "C", "C", "C", "C", "C", "C", "C", "C", "C", "C", "C", "C", "C", "C", "C", "C", "C", "C", "C", "C", "C", "C", "C", "C", "C", "C", "C", "C", "C", "C", "C", "C", "C", "C", "C", "C", "C", "C", "C", "C", "C", "C", "C", "C", "C", "C", "C", "C", "C", "C", "C", "C", "C", "C", "C", "C", "C", "H", "H", "H", "H", "H", "H", "H", "H", "H", "Ir", "Ir", "V", "V", "V", "V", "Ir", "Ir", "V", "V", "Ir", "Ir", "Ir", "Ir", "V", "V", "Ir", "Ir", "V", "V", "V", "V", "Ir", "Ir", "Ir", "Ir", "V", "V", "V", "V", "Ir", "Ir"], "cartesian_positions_angstrom": [[-1.094, 0.685, -16.976], [-5.499, 3.955, -16.973], [-7.968, 5.349, -17.0], [-3.563, 2.079, -17.0], [-6.308, 1.626, -16.102], [-3.165, 4.902, -16.104], [-1.213, 2.956, -16.138], [-5.618, 6.225, -16.133], [-2.289, 0.89, -14.735], [-6.696, 4.158, -14.737], [-1.162, 5.88, -14.648], [-4.312, 2.6, -14.645], [-7.656, 1.865, -14.064], [-4.508, 5.133, -14.063], [-2.102, 3.71, -13.948], [-5.245, 0.43, -13.936], [-5.04, 0.002, -11.635], [-5.045, 4.344, -11.618], [-2.506, 0.012, -11.621], [-6.291, 2.187, -11.613], [-3.764, 2.182, -11.617], [-7.559, 4.353, -11.611], [-2.503, 4.35, -11.621], [-1.268, 2.197, -11.618], [-1.25, 6.534, -11.613], [-3.776, 6.542, -10.514], [-5.036, 0.002, -10.507], [-7.559, 4.361, -10.508], [-3.77, 2.185, -10.513], [-5.033, 4.361, -10.507], [-6.294, 2.186, -10.505], [-1.262, 6.541, -10.507], [-2.515, 4.359, -10.502], [-1.257, 2.182, -10.504], [-6.296, 5.084, -10.03], [-3.774, 0.733, -10.025], [-6.294, 0.732, -10.025], [-3.775, 5.088, -10.027], [-5.029, 2.905, -10.024], [-7.552, 2.908, -10.022], [-2.514, 2.908, -10.021], [-1.26, 0.729, -10.02], [-1.26, 5.086, -10.021], [-6.294, 5.087, -8.477], [-3.772, 0.732, -8.475], [-5.029, 2.908, -8.475], [-3.777, 5.088, -8.478], [-6.296, 0.727, -8.473], [-7.552, 2.905, -8.472], [-2.516, 2.906, -8.473], [-1.26, 0.727, -8.474], [-1.26, 5.088, -8.473], [-5.037, 5.819, -7.967], [-6.291, 3.631, -7.964], [-2.519, 5.816, -7.968], [-7.554, 5.814, -7.967], [-2.514, 1.455, -7.961], [-3.772, 3.635, -7.965], [-7.556, 1.451, -7.959], [-5.035, 1.453, -7.963], [-1.259, 3.634, -7.966], [-5.039, 5.81, -6.42], [-2.518, 5.813, -6.424], [-3.777, 3.631, -6.422], [-6.294, 3.636, -6.419], [-2.518, 1.455, -6.42], [-1.256, 3.634, -6.421], [-7.554, 5.812, -6.423], [-7.552, 1.458, -6.414], [-5.034, 1.457, -6.417], [-5.039, 0.002, -5.909], [-2.518, 4.358, -5.906], [-3.774, 2.18, -5.904], [-1.262, 2.18, -5.905], [-5.034, 4.358, -5.904], [-7.553, 4.36, -5.904], [-2.52, 0.001, -5.909], [-6.293, 2.184, -5.905], [-0.001, 0.001, -5.908], [-5.038, 0.001, -4.369], [-3.774, 2.181, -4.366], [-2.516, 4.36, -4.365], [-1.258, 2.182, -4.368], [-7.552, 4.36, -4.365], [-5.035, 4.358, -4.365], [-8.812, 6.543, -4.369], [-2.516, 0.002, -4.369], [-6.295, 2.18, -4.367], [-5.035, 2.904, -3.854], [-6.294, 5.088, -3.855], [-6.297, 0.727, -3.854], [-2.516, 2.907, -3.852], [-3.777, 5.09, -3.858], [-3.778, 0.726, -3.856], [-7.554, 2.906, -3.853], [-1.258, 5.09, -3.854], [-1.259, 0.729, -3.856], [-5.036, 2.907, -2.313], [-6.294, 5.088, -2.313], [-6.294, 0.727, -2.313], [-2.518, 2.907, -2.313], [-3.777, 5.088, -2.313], [-3.777, 0.727, -2.313], [-7.553, 2.907, -2.313], [-1.259, 5.088, -2.313], [-1.259, 0.727, -2.313], [-3.777, 3.634, -1.799], [-5.036, 5.814, -1.799], [-5.036, 1.454, -1.799], [-1.259, 3.634, -1.799], [-2.518, 5.814, -1.799], [-2.518, 1.454, -1.799], [-6.294, 3.634, -1.799], [-7.553, 5.814, -1.799], [-7.553, 1.454, -1.799], [-3.777, 3.634, -0.257], [-5.036, 5.814, -0.257], [-5.036, 1.454, -0.257], [-1.259, 3.634, -0.257], [-2.518, 5.814, -0.257], [-2.518, 1.454, -0.257], [-6.294, 3.634, -0.257], [-7.553, 5.814, -0.257], [-7.553, 1.454, -0.257], [-2.518, 4.361, 0.257], [-3.777, 6.541, 0.257], [-3.777, 2.18, 0.257], [-7.553, 4.361, 0.257], [-1.259, 6.541, 0.257], [-1.259, 2.18, 0.257], [-5.036, 4.361, 0.257], [-6.294, 6.541, 0.257], [-6.294, 2.18, 0.257], [-2.518, 4.361, 1.799], [-3.777, 6.541, 1.799], [-3.777, 2.18, 1.799], [-7.553, 4.361, 1.799], [-1.259, 6.541, 1.799], [-1.259, 2.18, 1.799], [-5.036, 4.361, 1.799], [-6.294, 6.541, 1.799], [-6.294, 2.18, 1.799], [-1.259, 5.088, 2.313], [-1.259, 0.727, 2.313], [-2.518, 2.907, 2.313], [-6.294, 5.088, 2.313], [-6.294, 0.727, 2.313], [-7.553, 2.907, 2.313], [-3.777, 5.088, 2.313], [-3.777, 0.727, 2.313], [-5.036, 2.907, 2.313], [-1.259, 5.089, 3.856], [-1.26, 0.727, 3.855], [-2.519, 2.909, 3.854], [-6.293, 5.088, 3.854], [-6.296, 0.727, 3.855], [-7.555, 2.91, 3.853], [-3.778, 5.088, 3.855], [-3.778, 0.728, 3.855], [-5.036, 2.909, 3.854], [-5.036, 5.816, 4.368], [-7.552, 5.814, 4.37], [-2.519, 5.815, 4.369], [-1.26, 3.635, 4.37], [-6.296, 3.634, 4.368], [-3.776, 3.635, 4.369], [-7.555, 1.456, 4.368], [-5.036, 1.454, 4.37], [-2.519, 1.456, 4.37], [-5.038, 5.814, 5.911], [-7.556, 5.814, 5.911], [-2.52, 5.815, 5.91], [-1.263, 3.635, 5.911], [-6.297, 3.638, 5.907], [-5.039, 1.453, 5.912], [-3.78, 3.636, 5.91], [-7.555, 1.455, 5.91], [-2.522, 1.454, 5.913], [-2.52, 4.362, 6.419], [-7.557, 4.359, 6.421], [-7.556, 0.001, 6.421], [-3.781, 2.183, 6.425], [-5.038, 4.36, 6.421], [-1.262, 2.18, 6.423], [-6.297, 2.184, 6.422], [-2.518, 0.001, 6.422], [-5.039, -0.002, 6.423], [-7.556, 4.358, 7.97], [-5.039, 4.361, 7.97], [-6.298, 2.183, 7.972], [-2.521, 4.362, 7.971], [-8.813, 6.542, 7.973], [-3.78, 2.181, 7.977], [-6.296, 6.542, 7.972], [-1.261, 2.178, 7.978], [-2.519, -0.003, 7.974], [-6.299, 5.087, 8.451], [-1.258, 5.088, 8.455], [-2.52, 2.907, 8.459], [-3.783, 5.085, 8.46], [-6.295, 0.728, 8.457], [-3.779, 0.726, 8.458], [-1.259, 0.722, 8.457], [-7.556, 2.906, 8.461], [-5.042, 2.91, 8.457], [-3.78, 5.086, 9.565], [-1.269, 5.093, 9.563], [-6.294, 0.728, 9.563], [-7.556, 2.91, 9.565], [-6.287, 5.079, 9.565], [-3.783, 0.721, 9.564], [-2.511, 2.912, 9.57], [-5.055, 2.92, 9.576], [-1.258, 0.714, 9.585], [-1.072, 0.314, 11.883], [-5.475, 3.577, 11.895], [-3.069, 2.151, 12.013], [-7.476, 5.421, 12.011], [-3.263, 4.686, 12.591], [-6.414, 1.405, 12.595], [-5.289, 6.395, 12.683], [-0.882, 3.127, 12.686], [-1.961, 1.059, 14.081], [-6.366, 4.329, 14.084], [-1.269, 5.658, 14.049], [-4.414, 2.382, 14.052], [-4.017, 5.205, 14.947], [-7.165, 1.936, 14.948], [-2.081, 3.33, 14.92], [-5.226, 0.059, 14.923], [-3.312, 1.267, 16.31], [-7.72, 4.539, 16.31], [-5.296, 3.184, 16.373], [-2.15, 6.456, 16.371], [-5.386, 5.421, 17.2], [-0.979, 2.151, 17.2], [-6.116, 0.786, 17.262], [-2.968, 4.056, 17.262], [-2.182, 0.111, 18.581], [-6.589, 3.382, 18.582], [-4.171, 2.017, 18.642], [-8.578, 5.287, 18.642], [-4.261, 4.254, 19.469], [-7.407, 0.981, 19.471], [-6.245, 6.171, 19.533], [-1.836, 2.899, 19.534]]}}, {"contact_face": "(001)", "contact_strains_percent": [4.7, -5.0], "area_angstrom2": 38.4, "formula": "C140H14Ir20V16", "electron_barrier_eV": 4.12, "hole_barrier_eV": 1.18, "interface_energy_J_per_m2": 1.98, "k_mesh": [6, 4, 1], "largest_force_eV_per_angstrom": 0.25, "relaxation_settled": true, "thickest_mixed_layer_angstrom": 0.0, "contact_atoms": 36, "contact_atoms_over_3.6_angstrom_from_the_semiconductors": 30, "structure_from_the_learned_potential": {"lattice_angstrom": [[0.0, 4.361, 0.0], [-8.812, -2.18, 0.0], [2.079, -1.001, 36.66]], "species": ["Ir", "Ir", "Ir", "Ir", "V", "V", "V", "V", "Ir", "Ir", "Ir", "Ir", "H", "H", "H", "H", "H", "H", "H", "C", "C", "C", "C", "C", "C", "C", "C", "C", "C", "C", "C", "C", "C", "C", "C", "C", "C", "C", "C", "C", "C", "C", "C", "C", "C", "C", "C", "C", "C", "C", "C", "C", "C", "C", "C", "C", "C", "C", "C", "C", "C", "C", "C", "C", "C", "C", "C", "C", "C", "C", "C", "C", "C", "C", "C", "C", "C", "C", "C", "C", "C", "C", "C", "C", "C", "C", "C", "C", "C", "C", "C", "C", "C", "C", "C", "C", "C", "C", "C", "C", "C", "C", "C", "C", "C", "C", "C", "C", "C", "C", "C", "C", "C", "C", "C", "C", "C", "C", "C", "C", "C", "C", "C", "C", "C", "C", "C", "C", "C", "C", "C", "C", "C", "C", "C", "C", "C", "C", "C", "C", "C", "C", "C", "C", "C", "C", "C", "C", "C", "C", "C", "C", "C", "C", "C", "C", "C", "C", "C", "H", "H", "H", "H", "H", "H", "H", "Ir", "Ir", "Ir", "Ir", "V", "V", "V", "V", "Ir", "Ir", "Ir", "Ir", "V", "V", "V", "V", "Ir", "Ir", "Ir", "Ir", "V", "V", "V", "V"], "cartesian_positions_angstrom": [[-3.56, 2.964, -16.599], [-7.978, 1.855, -16.602], [-5.55, 0.474, -16.597], [-1.132, 1.586, -16.595], [-1.344, 3.722, -15.032], [-3.372, 0.845, -15.032], [-5.726, 2.578, -15.026], [-7.776, -0.244, -15.022], [-7.915, 1.946, -13.879], [-3.504, 3.02, -13.875], [-5.612, 0.392, -13.869], [-1.199, 1.545, -13.868], [-5.042, 0.0, -11.619], [-1.239, 2.158, -11.622], [-3.775, 2.192, -11.627], [-2.504, -0.007, -11.617], [-8.79, 2.162, -11.611], [-6.3, 2.182, -11.602], [-7.54, -0.011, -11.6], [-2.51, -0.005, -10.51], [-3.771, 2.181, -10.509], [-5.032, 0.003, -10.497], [-6.286, 2.179, -10.498], [-1.249, 2.171, -10.501], [-7.54, -0.009, -10.498], [-8.799, 2.166, -10.495], [-3.769, 0.726, -10.03], [-2.51, 2.902, -10.03], [-5.027, 2.909, -10.025], [-1.248, 0.718, -10.028], [-6.286, 0.726, -10.018], [-8.801, 0.712, -10.021], [-7.545, -1.462, -10.016], [-3.769, 0.72, -8.48], [-2.509, 2.902, -8.478], [-1.252, 0.719, -8.479], [-5.031, 2.907, -8.478], [-6.285, 0.722, -8.474], [-8.805, 0.719, -8.474], [-7.546, -1.461, -8.473], [-2.51, 1.447, -7.966], [-5.024, 1.452, -7.968], [-3.77, -0.734, -7.967], [-8.806, -0.734, -7.96], [-1.25, 3.627, -7.962], [-6.289, -0.732, -7.961], [-7.545, 1.446, -7.96], [-2.51, 1.45, -6.422], [-5.027, 1.453, -6.424], [0.003, 1.45, -6.417], [-3.769, -0.73, -6.423], [-6.288, -0.727, -6.42], [-7.545, 1.45, -6.418], [-1.253, 3.631, -6.419], [-2.512, -0.003, -5.907], [-3.767, 2.177, -5.91], [-1.254, 2.179, -5.906], [-6.286, 2.18, -5.91], [-7.548, -0.004, -5.909], [-5.027, -0.0, -5.908], [-8.804, 2.176, -5.907], [-2.515, 0.001, -4.365], [-3.774, 2.178, -4.369], [-5.033, -0.005, -4.366], [-7.552, -0.001, -4.369], [-1.256, 2.178, -4.366], [-6.294, 2.177, -4.369], [0.003, -0.002, -4.368], [-5.034, 2.902, -3.855], [-2.515, 2.906, -3.856], [-3.776, 0.725, -3.857], [-8.81, 0.724, -3.854], [-1.254, 0.724, -3.855], [-6.291, 0.723, -3.856], [-7.552, -1.454, -3.854], [-5.036, 2.907, -2.313], [-2.518, 2.907, -2.313], [-3.777, 0.727, -2.313], [-8.812, 0.727, -2.313], [-1.259, 0.727, -2.313], [-6.294, 0.727, -2.313], [-7.553, -1.454, -2.313], [-3.777, -0.727, -1.799], [-1.259, 3.634, -1.799], [-2.518, 1.454, -1.799], [-7.553, 1.454, -1.799], [0.0, 1.454, -1.799], [-5.036, 1.454, -1.799], [-6.294, -0.727, -1.799], [-3.777, -0.727, -0.257], [-1.259, 3.634, -0.257], [-2.518, 1.454, -0.257], [-7.553, 1.454, -0.257], [0.0, 1.454, -0.257], [-5.036, 1.454, -0.257], [-6.294, -0.727, -0.257], [-2.518, 0.0, 0.257], [0.0, 4.361, 0.257], [-1.259, 2.18, 0.257], [-6.294, 2.18, 0.257], [-7.553, 0.0, 0.257], [-3.777, 2.18, 0.257], [-5.036, 0.0, 0.257], [-2.518, 0.0, 1.799], [0.0, 4.361, 1.799], [-1.259, 2.18, 1.799], [-6.294, 2.18, 1.799], [-7.553, 0.0, 1.799], [-3.777, 2.18, 1.799], [-5.036, 0.0, 1.799], [-1.259, 0.727, 2.313], [-7.553, -1.454, 2.313], [-8.812, 0.727, 2.313], [-5.036, 2.907, 2.313], [-6.294, 0.727, 2.313], [-2.518, 2.907, 2.313], [-3.777, 0.727, 2.313], [-1.264, 0.723, 3.855], [-7.556, -1.46, 3.856], [-8.817, 0.721, 3.856], [-5.041, 2.902, 3.856], [-6.301, 0.723, 3.856], [-2.522, 2.907, 3.854], [-3.782, 0.722, 3.855], [-8.815, -0.733, 4.367], [-5.041, 1.448, 4.368], [-2.523, 1.453, 4.365], [-1.262, 3.631, 4.369], [-3.782, -0.731, 4.368], [-6.298, -0.731, 4.369], [-7.559, 1.449, 4.371], [-2.524, 1.454, 5.904], [-1.266, 3.634, 5.91], [-3.781, -0.731, 5.909], [-0.009, 1.449, 5.91], [-6.303, -0.723, 5.911], [-7.558, 1.45, 5.914], [-5.047, 1.45, 5.908], [-1.265, 2.181, 6.423], [-2.525, 0.002, 6.42], [-3.786, 2.175, 6.421], [-8.816, -2.184, 6.426], [-6.302, 2.183, 6.426], [-5.04, -0.003, 6.424], [-7.563, -0.004, 6.429], [-1.268, 2.176, 7.971], [-2.528, -0.006, 7.968], [-3.785, 2.18, 7.969], [-8.823, -2.183, 7.977], [-5.041, 0.0, 7.975], [-6.302, 2.178, 7.983], [-7.563, -0.001, 7.987], [-2.526, 2.904, 8.446], [-1.273, 0.722, 8.453], [-7.566, -1.458, 8.452], [-3.781, 0.724, 8.45], [-6.298, 0.724, 8.455], [-0.014, 2.905, 8.459], [-5.042, 2.907, 8.458], [-1.284, 0.72, 9.561], [-2.525, 2.906, 9.559], [-0.017, 2.908, 9.564], [-3.773, 0.723, 9.557], [-5.039, 2.905, 9.562], [-7.571, -1.466, 9.583], [-6.284, 0.727, 9.585], [-7.925, -1.653, 11.779], [-5.856, 0.916, 11.781], [-1.419, 2.036, 11.796], [-3.544, -0.59, 11.798], [-1.298, -0.146, 12.943], [-5.69, -1.269, 12.936], [-8.08, 0.531, 12.941], [-3.66, 1.593, 12.948], [-5.898, 0.854, 14.499], [-7.87, -1.597, 14.5], [-3.47, -0.524, 14.514], [-1.486, 1.961, 14.513], [-1.209, -0.199, 15.874], [-5.615, -1.308, 15.87], [-3.747, 1.641, 15.878], [-8.152, 0.57, 15.873], [-1.496, 1.948, 17.286], [-5.91, 0.843, 17.283], [-3.456, -0.51, 17.288], [-7.855, -1.586, 17.285], [-1.21, -0.199, 18.7], [-5.612, -1.308, 18.695], [-3.743, 1.64, 18.701], [-8.153, 0.571, 18.697]]}, "structure_relaxed_in_r2scan": {"lattice_angstrom": [[0.0, 4.361, 0.0], [-8.812, -2.18, 0.0], [2.07, -0.991, 36.801]], "species": ["Ir", "Ir", "Ir", "Ir", "V", "V", "V", "V", "Ir", "Ir", "Ir", "Ir", "H", "H", "H", "H", "H", "H", "H", "C", "C", "C", "C", "C", "C", "C", "C", "C", "C", "C", "C", "C", "C", "C", "C", "C", "C", "C", "C", "C", "C", "C", "C", "C", "C", "C", "C", "C", "C", "C", "C", "C", "C", "C", "C", "C", "C", "C", "C", "C", "C", "C", "C", "C", "C", "C", "C", "C", "C", "C", "C", "C", "C", "C", "C", "C", "C", "C", "C", "C", "C", "C", "C", "C", "C", "C", "C", "C", "C", "C", "C", "C", "C", "C", "C", "C", "C", "C", "C", "C", "C", "C", "C", "C", "C", "C", "C", "C", "C", "C", "C", "C", "C", "C", "C", "C", "C", "C", "C", "C", "C", "C", "C", "C", "C", "C", "C", "C", "C", "C", "C", "C", "C", "C", "C", "C", "C", "C", "C", "C", "C", "C", "C", "C", "C", "C", "C", "C", "C", "C", "C", "C", "C", "C", "C", "C", "C", "C", "C", "H", "H", "H", "H", "H", "H", "H", "Ir", "Ir", "Ir", "Ir", "V", "V", "V", "V", "Ir", "Ir", "Ir", "Ir", "V", "V", "V", "V", "Ir", "Ir", "Ir", "Ir", "V", "V", "V", "V"], "cartesian_positions_angstrom": [[-3.551, 2.968, -16.657], [-7.969, 1.864, -16.661], [-5.535, 0.462, -16.665], [-1.122, 1.583, -16.654], [-1.336, 3.729, -15.15], [-3.355, 0.833, -15.163], [-5.645, 2.502, -15.109], [-7.832, -0.192, -15.104], [-7.856, 1.993, -13.956], [-3.48, 3.036, -13.949], [-5.644, 0.332, -13.956], [-1.193, 1.515, -13.943], [-5.039, 0.002, -11.623], [-1.263, 2.179, -11.631], [-3.768, 2.184, -11.623], [-2.516, -0.002, -11.614], [-8.816, 2.189, -11.627], [-6.307, 2.178, -11.609], [-7.559, 0.001, -11.616], [-2.518, 0.0, -10.507], [-3.778, 2.18, -10.507], [-5.043, 0.0, -10.504], [-6.3, 2.18, -10.502], [-1.259, 2.181, -10.512], [-7.56, -0.0, -10.511], [-8.813, 2.182, -10.513], [-3.78, 0.724, -10.028], [-2.519, 2.906, -10.028], [-5.039, 2.906, -10.026], [-1.258, 0.729, -10.031], [-6.302, 0.725, -10.023], [-8.815, 0.73, -10.029], [-7.558, -1.452, -10.023], [-3.777, 0.726, -8.475], [-2.521, 2.914, -8.475], [-1.265, 0.729, -8.479], [-5.039, 2.905, -8.475], [-6.295, 0.73, -8.474], [-8.815, 0.728, -8.479], [-7.552, -1.45, -8.473], [-2.521, 1.459, -7.967], [-5.034, 1.453, -7.962], [-3.784, -0.728, -7.965], [-8.816, -0.726, -7.967], [-1.259, 3.636, -7.965], [-6.292, -0.724, -7.962], [-7.557, 1.455, -7.964], [-2.521, 1.455, -6.423], [-5.039, 1.452, -6.419], [-0.002, 1.453, -6.424], [-3.777, -0.73, -6.422], [-6.296, -0.727, -6.42], [-7.556, 1.453, -6.422], [-1.264, 3.636, -6.42], [-2.523, 0.002, -5.909], [-3.779, 2.179, -5.909], [-1.26, 2.181, -5.91], [-6.298, 2.181, -5.908], [-7.555, -0.001, -5.909], [-5.035, -0.002, -5.909], [-8.814, 2.18, -5.909], [-2.518, 0.001, -4.368], [-3.778, 2.18, -4.368], [-5.036, 0.002, -4.366], [-7.552, -0.0, -4.368], [-1.26, 2.183, -4.366], [-6.293, 2.18, -4.366], [0.0, 0.001, -4.366], [-5.035, 2.908, -3.853], [-2.52, 2.908, -3.853], [-3.776, 0.727, -3.853], [-8.81, 0.727, -3.854], [-1.259, 0.728, -3.854], [-6.295, 0.727, -3.852], [-7.552, -1.454, -3.853], [-5.036, 2.907, -2.313], [-2.518, 2.907, -2.313], [-3.777, 0.727, -2.313], [-8.812, 0.727, -2.313], [-1.259, 0.727, -2.313], [-6.294, 0.727, -2.313], [-7.553, -1.454, -2.313], [-3.777, -0.727, -1.799], [-1.259, 3.634, -1.799], [-2.518, 1.454, -1.799], [-7.553, 1.454, -1.799], [0.0, 1.454, -1.799], [-5.036, 1.454, -1.799], [-6.294, -0.727, -1.799], [-3.777, -0.727, -0.257], [-1.259, 3.634, -0.257], [-2.518, 1.454, -0.257], [-7.553, 1.454, -0.257], [0.0, 1.454, -0.257], [-5.036, 1.454, -0.257], [-6.294, -0.727, -0.257], [-2.518, 0.0, 0.257], [0.0, 4.361, 0.257], [-1.259, 2.18, 0.257], [-6.294, 2.18, 0.257], [-7.553, 0.0, 0.257], [-3.777, 2.18, 0.257], [-5.036, 0.0, 0.257], [-2.518, 0.0, 1.799], [0.0, 4.361, 1.799], [-1.259, 2.18, 1.799], [-6.294, 2.18, 1.799], [-7.553, 0.0, 1.799], [-3.777, 2.18, 1.799], [-5.036, 0.0, 1.799], [-1.259, 0.727, 2.313], [-7.553, -1.454, 2.313], [-8.812, 0.727, 2.313], [-5.036, 2.907, 2.313], [-6.294, 0.727, 2.313], [-2.518, 2.907, 2.313], [-3.777, 0.727, 2.313], [-1.258, 0.732, 3.853], [-7.553, -1.454, 3.853], [-8.81, 0.728, 3.852], [-5.036, 2.903, 3.853], [-6.297, 0.727, 3.853], [-2.518, 2.912, 3.853], [-3.774, 0.73, 3.853], [-8.81, -0.724, 4.367], [-5.037, 1.45, 4.366], [-2.516, 1.459, 4.367], [-1.256, 3.638, 4.364], [-3.78, -0.724, 4.364], [-6.293, -0.727, 4.366], [-7.553, 1.455, 4.37], [-2.524, 1.459, 5.907], [-1.267, 3.641, 5.907], [-3.782, -0.724, 5.907], [-0.01, 1.458, 5.91], [-6.297, -0.723, 5.91], [-7.563, 1.451, 5.912], [-5.044, 1.461, 5.908], [-1.268, 2.188, 6.42], [-2.526, 0.006, 6.419], [-3.784, 2.183, 6.42], [-8.819, -2.176, 6.42], [-6.306, 2.183, 6.42], [-5.039, 0.008, 6.418], [-7.559, -0.003, 6.423], [-1.262, 2.184, 7.968], [-2.522, 0.008, 7.968], [-3.785, 2.188, 7.97], [-8.815, -2.175, 7.971], [-5.036, 0.005, 7.969], [-6.298, 2.183, 7.975], [-7.558, 0.007, 7.976], [-2.522, 2.914, 8.444], [-1.262, 0.732, 8.453], [-7.558, -1.449, 8.453], [-3.78, 0.734, 8.451], [-6.294, 0.73, 8.454], [-0.007, 2.914, 8.457], [-5.042, 2.915, 8.458], [-1.26, 0.736, 9.56], [-2.519, 2.914, 9.557], [-0.008, 2.914, 9.563], [-3.782, 0.733, 9.56], [-5.044, 2.916, 9.565], [-7.561, -1.456, 9.572], [-6.29, 0.734, 9.572], [-7.954, -1.691, 11.871], [-5.813, 0.963, 11.869], [-1.387, 2.089, 11.888], [-3.558, -0.625, 11.884], [-1.339, -0.095, 13.064], [-5.721, -1.241, 13.049], [-8.032, 0.509, 13.048], [-3.621, 1.563, 13.067], [-5.896, 0.868, 14.576], [-7.864, -1.592, 14.578], [-3.468, -0.528, 14.586], [-1.481, 1.986, 14.589], [-1.199, -0.187, 15.95], [-5.606, -1.306, 15.946], [-3.749, 1.645, 15.948], [-8.156, 0.582, 15.948], [-1.498, 1.957, 17.363], [-5.91, 0.849, 17.359], [-3.454, -0.501, 17.361], [-7.848, -1.572, 17.361], [-1.201, -0.19, 18.768], [-5.603, -1.303, 18.778], [-3.751, 1.645, 18.778], [-8.154, 0.582, 18.769]]}}, {"contact_face": "(110)", "contact_strains_percent": [6.8, -6.9], "area_angstrom2": 49.4, "formula": "C198H18Ir24V24", "electron_barrier_eV": 4.59, "hole_barrier_eV": 0.71, "interface_energy_J_per_m2": 1.32, "k_mesh": [4, 4, 1], "largest_force_eV_per_angstrom": 0.248, "relaxation_settled": true, "thickest_mixed_layer_angstrom": 0.0, "contact_atoms": 48, "contact_atoms_over_3.6_angstrom_from_the_semiconductors": 48, "structure_from_the_learned_potential": {"lattice_angstrom": [[-1.259, 6.541, 0.0], [-7.553, 0.0, 0.0], [-1.84, 3.521, 39.585]], "species": ["V", "V", "V", "V", "Ir", "Ir", "Ir", "Ir", "Ir", "Ir", "Ir", "Ir", "V", "V", "V", "V", "H", "H", "H", "H", "H", "H", "H", "H", "H", "C", "C", "C", "C", "C", "C", "C", "C", "C", "C", "C", "C", "C", "C", "C", "C", "C", "C", "C", "C", "C", "C", "C", "C", "C", "C", "C", "C", "C", "C", "C", "C", "C", "C", "C", "C", "C", "C", "C", "C", "C", "C", "C", "C", "C", "C", "C", "C", "C", "C", "C", "C", "C", "C", "C", "C", "C", "C", "C", "C", "C", "C", "C", "C", "C", "C", "C", "C", "C", "C", "C", "C", "C", "C", "C", "C", "C", "C", "C", "C", "C", "C", "C", "C", "C", "C", "C", "C", "C", "C", "C", "C", "C", "C", "C", "C", "C", "C", "C", "C", "C", "C", "C", "C", "C", "C", "C", "C", "C", "C", "C", "C", "C", "C", "C", "C", "C", "C", "C", "C", "C", "C", "C", "C", "C", "C", "C", "C", "C", "C", "C", "C", "C", "C", "C", "C", "C", "C", "C", "C", "C", "C", "C", "C", "C", "C", "C", "C", "C", "C", "C", "C", "C", "C", "C", "C", "C", "C", "C", "C", "C", "C", "C", "C", "C", "C", "C", "C", "C", "C", "C", "C", "C", "C", "C", "C", "C", "C", "C", "C", "C", "C", "C", "C", "C", "C", "C", "C", "C", "C", "C", "C", "C", "C", "C", "C", "C", "C", "H", "H", "H", "H", "H", "H", "H", "H", "H", "V", "V", "V", "V", "Ir", "Ir", "Ir", "Ir", "Ir", "Ir", "Ir", "Ir", "V", "V", "V", "V", "V", "V", "V", "V", "Ir", "Ir", "Ir", "Ir", "Ir", "Ir", "Ir", "Ir", "V", "V", "V", "V"], "cartesian_positions_angstrom": [[-8.249, 6.223, -16.662], [-6.046, 4.588, -16.662], [-1.635, 1.315, -16.659], [-3.843, 2.952, -16.662], [-4.151, 0.467, -16.337], [-1.006, 3.738, -16.334], [-6.356, 2.103, -16.335], [-3.208, 5.374, -16.333], [-7.054, 5.436, -14.508], [-2.649, 2.165, -14.507], [-0.441, 0.533, -14.503], [-4.853, 3.8, -14.506], [-5.267, 1.322, -14.192], [-7.482, 2.964, -14.18], [-2.134, 4.594, -14.179], [-4.316, 6.232, -14.18], [-2.509, -0.001, -11.606], [-2.511, 4.356, -11.606], [-7.533, 4.372, -11.604], [-5.033, 4.347, -11.607], [-7.547, 0.001, -11.603], [-1.265, 2.164, -11.603], [-6.293, 6.528, -11.594], [-3.769, 2.186, -11.602], [-6.293, 2.177, -11.604], [-5.039, 4.355, -10.504], [-1.256, 2.171, -10.5], [0.005, -0.003, -10.5], [-7.549, 4.353, -10.499], [-2.52, -0.006, -10.494], [-2.509, 4.353, -10.493], [-5.036, -0.006, -10.489], [-3.775, 2.176, -10.499], [-6.295, 2.178, -10.494], [-1.257, 0.718, -10.022], [-3.776, 5.077, -10.03], [-1.251, 5.084, -10.018], [-3.777, 0.724, -10.015], [-7.553, 2.9, -10.018], [-6.292, 0.726, -10.016], [-2.514, 2.897, -10.018], [-6.293, 5.081, -10.015], [-5.034, 2.902, -10.021], [-1.26, 0.72, -8.476], [-1.257, 5.083, -8.471], [-3.778, 0.723, -8.469], [-3.773, 5.082, -8.481], [-6.297, 0.725, -8.472], [-7.556, 2.9, -8.474], [-6.293, 5.078, -8.47], [-2.514, 2.906, -8.471], [-5.037, 2.906, -8.476], [-3.777, 3.628, -7.96], [-5.033, 5.807, -7.959], [-2.516, 1.45, -7.962], [-5.038, 1.452, -7.958], [-6.299, 3.624, -7.961], [-2.516, 5.808, -7.961], [-7.557, 1.449, -7.962], [-1.255, 3.63, -7.96], [-7.551, 5.813, -7.962], [-5.033, 5.81, -6.416], [-2.516, 1.45, -6.42], [-3.778, 3.63, -6.415], [-5.036, 1.452, -6.416], [-6.295, 3.63, -6.422], [-2.514, 5.811, -6.419], [-1.252, 3.632, -6.42], [-7.549, 1.446, -6.42], [-7.548, 5.809, -6.421], [-2.514, -0.004, -5.904], [-2.514, 4.355, -5.904], [-3.775, 2.175, -5.9], [-5.038, 4.355, -5.902], [-7.549, 4.358, -5.906], [-8.806, 6.533, -5.904], [-5.033, -0.003, -5.903], [-1.254, 2.177, -5.905], [-6.295, 2.18, -5.904], [-2.519, 4.356, -4.363], [-5.036, 4.355, -4.361], [-3.776, 6.535, -4.364], [-3.778, 2.177, -4.36], [-1.261, 2.177, -4.362], [-5.036, -0.005, -4.362], [-7.553, 4.358, -4.368], [-1.258, 6.537, -4.364], [-6.296, 2.179, -4.365], [-5.036, 2.902, -3.851], [-6.295, 5.082, -3.852], [-6.294, 0.725, -3.852], [-2.52, 2.903, -3.851], [-3.777, 5.082, -3.85], [-3.776, 0.722, -3.854], [-7.554, 2.906, -3.852], [-1.258, 5.083, -3.853], [-1.259, 0.721, -3.852], [-5.036, 2.907, -2.313], [-6.294, 5.088, -2.313], [-6.294, 0.727, -2.313], [-2.518, 2.907, -2.313], [-3.777, 5.088, -2.313], [-3.777, 0.727, -2.313], [-7.553, 2.907, -2.313], [-1.259, 5.088, -2.313], [-1.259, 0.727, -2.313], [-3.777, 3.634, -1.799], [-5.036, 5.814, -1.799], [-5.036, 1.454, -1.799], [-1.259, 3.634, -1.799], [-2.518, 5.814, -1.799], [-2.518, 1.454, -1.799], [-6.294, 3.634, -1.799], [-7.553, 5.814, -1.799], [-7.553, 1.454, -1.799], [-3.777, 3.634, -0.257], [-5.036, 5.814, -0.257], [-5.036, 1.454, -0.257], [-1.259, 3.634, -0.257], [-2.518, 5.814, -0.257], [-2.518, 1.454, -0.257], [-6.294, 3.634, -0.257], [-7.553, 5.814, -0.257], [-7.553, 1.454, -0.257], [-2.518, 4.361, 0.257], [-3.777, 6.541, 0.257], [-3.777, 2.18, 0.257], [-7.553, 4.361, 0.257], [-1.259, 6.541, 0.257], [-1.259, 2.18, 0.257], [-5.036, 4.361, 0.257], [-6.294, 6.541, 0.257], [-6.294, 2.18, 0.257], [-2.518, 4.361, 1.799], [-3.777, 6.541, 1.799], [-3.777, 2.18, 1.799], [-7.553, 4.361, 1.799], [-1.259, 6.541, 1.799], [-1.259, 2.18, 1.799], [-5.036, 4.361, 1.799], [-6.294, 6.541, 1.799], [-6.294, 2.18, 1.799], [-1.259, 5.088, 2.313], [-1.259, 0.727, 2.313], [-2.518, 2.907, 2.313], [-6.294, 5.088, 2.313], [-6.294, 0.727, 2.313], [-7.553, 2.907, 2.313], [-3.777, 5.088, 2.313], [-3.777, 0.727, 2.313], [-5.036, 2.907, 2.313], [-1.256, 5.085, 3.851], [-1.26, 0.722, 3.854], [-2.511, 2.907, 3.853], [-6.293, 5.089, 3.85], [-6.292, 0.725, 3.852], [-7.547, 2.906, 3.852], [-3.775, 5.085, 3.85], [-3.775, 0.726, 3.851], [-5.034, 2.909, 3.852], [-1.251, 3.633, 4.368], [-5.033, 5.813, 4.364], [-6.292, 3.637, 4.366], [-2.516, 5.808, 4.368], [-7.551, 5.813, 4.366], [-5.034, 1.454, 4.365], [-2.518, 1.452, 4.373], [-3.773, 3.632, 4.365], [-7.552, 1.452, 4.362], [-3.766, 3.633, 5.906], [-7.546, 5.814, 5.904], [-2.511, 5.815, 5.906], [-5.028, 5.814, 5.904], [-1.251, 3.639, 5.908], [-6.284, 3.639, 5.906], [-5.027, 1.455, 5.908], [-2.513, 1.453, 5.914], [-7.547, 1.451, 5.904], [-5.029, -0.002, 6.422], [-8.805, 6.537, 6.419], [-1.253, 2.184, 6.423], [-2.51, 4.363, 6.424], [-6.289, 2.184, 6.422], [-7.544, 4.363, 6.422], [-3.77, 6.538, 6.422], [-5.024, 4.362, 6.423], [-3.77, 2.182, 6.428], [-5.032, 0.002, 7.965], [-7.549, 0.001, 7.96], [-6.29, 2.184, 7.965], [-2.51, 4.359, 7.964], [-2.508, 0.002, 7.964], [-1.259, 2.179, 7.966], [-7.546, 4.359, 7.962], [-5.024, 4.358, 7.965], [-3.768, 2.181, 7.967], [-1.251, 0.728, 8.482], [-6.291, 0.73, 8.476], [-6.285, 5.088, 8.477], [-1.252, 5.089, 8.479], [-3.766, 5.089, 8.48], [-3.77, 0.728, 8.477], [-7.553, 2.904, 8.477], [-2.513, 2.907, 8.48], [-5.028, 2.905, 8.477], [-6.284, 0.733, 10.023], [-1.249, 0.73, 10.026], [-1.248, 5.092, 10.023], [-3.77, 0.729, 10.023], [-7.546, 2.91, 10.023], [-6.28, 5.092, 10.027], [-5.03, 2.907, 10.025], [-3.764, 5.093, 10.029], [-2.509, 2.913, 10.027], [-7.543, 5.819, 10.499], [-7.543, 1.455, 10.501], [-5.022, 5.82, 10.514], [-2.51, 1.455, 10.499], [-6.287, 3.637, 10.504], [-5.025, 1.455, 10.507], [-3.773, 3.636, 10.51], [-2.504, 5.818, 10.506], [-1.249, 3.641, 10.508], [-7.534, 5.823, 11.61], [-7.536, 1.461, 11.606], [-6.288, 3.63, 11.611], [-2.514, 5.807, 11.61], [-5.022, 5.816, 11.617], [-5.027, 1.453, 11.611], [-2.519, 1.452, 11.614], [-1.234, 3.645, 11.612], [-3.773, 3.646, 11.623], [-4.345, 3.288, 14.169], [-2.164, 1.65, 14.164], [-7.511, 0.02, 14.169], [-6.555, 4.921, 14.179], [-1.624, 4.082, 14.492], [-6.977, 2.446, 14.495], [-4.779, 0.809, 14.49], [-3.831, 5.716, 14.493], [-7.676, 5.771, 16.321], [-5.471, 4.135, 16.325], [-3.269, 2.5, 16.319], [-1.066, 0.864, 16.32], [-7.994, 3.286, 16.649], [-5.791, 1.651, 16.647], [-2.642, 4.922, 16.647], [-3.591, 0.018, 16.644], [-6.166, 5.692, 18.512], [-3.964, 4.059, 18.514], [-1.763, 2.424, 18.513], [-7.112, 0.787, 18.512], [-1.138, 4.824, 18.843], [-6.488, 3.188, 18.843], [-4.285, 1.553, 18.84], [-3.342, 6.459, 18.84], [-7.187, 6.566, 20.727], [-4.983, 4.932, 20.729], [-2.78, 3.296, 20.729], [-0.577, 1.662, 20.728], [-7.508, 4.063, 21.062], [-5.302, 2.425, 21.06], [-3.104, 0.792, 21.06], [-2.162, 5.7, 21.06]]}, "structure_relaxed_in_r2scan": {"lattice_angstrom": [[-1.259, 6.541, 0.0], [-7.553, 0.0, 0.0], [-1.942, 3.394, 39.754]], "species": ["V", "V", "V", "V", "Ir", "Ir", "Ir", "Ir", "Ir", "Ir", "Ir", "Ir", "V", "V", "V", "V", "H", "H", "H", "H", "H", "H", "H", "H", "H", "C", "C", "C", "C", "C", "C", "C", "C", "C", "C", "C", "C", "C", "C", "C", "C", "C", "C", "C", "C", "C", "C", "C", "C", "C", "C", "C", "C", "C", "C", "C", "C", "C", "C", "C", "C", "C", "C", "C", "C", "C", "C", "C", "C", "C", "C", "C", "C", "C", "C", "C", "C", "C", "C", "C", "C", "C", "C", "C", "C", "C", "C", "C", "C", "C", "C", "C", "C", "C", "C", "C", "C", "C", "C", "C", "C", "C", "C", "C", "C", "C", "C", "C", "C", "C", "C", "C", "C", "C", "C", "C", "C", "C", "C", "C", "C", "C", "C", "C", "C", "C", "C", "C", "C", "C", "C", "C", "C", "C", "C", "C", "C", "C", "C", "C", "C", "C", "C", "C", "C", "C", "C", "C", "C", "C", "C", "C", "C", "C", "C", "C", "C", "C", "C", "C", "C", "C", "C", "C", "C", "C", "C", "C", "C", "C", "C", "C", "C", "C", "C", "C", "C", "C", "C", "C", "C", "C", "C", "C", "C", "C", "C", "C", "C", "C", "C", "C", "C", "C", "C", "C", "C", "C", "C", "C", "C", "C", "C", "C", "C", "C", "C", "C", "C", "C", "C", "C", "C", "C", "C", "C", "C", "C", "C", "C", "C", "C", "C", "H", "H", "H", "H", "H", "H", "H", "H", "H", "V", "V", "V", "V", "Ir", "Ir", "Ir", "Ir", "Ir", "Ir", "Ir", "Ir", "V", "V", "V", "V", "V", "V", "V", "V", "Ir", "Ir", "Ir", "Ir", "Ir", "Ir", "Ir", "Ir", "V", "V", "V", "V"], "cartesian_positions_angstrom": [[-8.199, 6.249, -16.79], [-6.024, 4.628, -16.781], [-1.606, 1.357, -16.786], [-3.835, 3.007, -16.775], [-4.161, 0.509, -16.425], [-1.032, 3.772, -16.423], [-6.379, 2.135, -16.429], [-3.213, 5.417, -16.415], [-7.087, 5.426, -14.593], [-2.695, 2.142, -14.608], [-0.426, 0.545, -14.604], [-4.954, 3.75, -14.592], [-5.236, 1.283, -14.306], [-7.598, 2.954, -14.3], [-2.228, 4.596, -14.24], [-4.246, 6.169, -14.261], [-2.51, 0.007, -11.626], [-2.52, 4.359, -11.628], [-7.55, 4.37, -11.624], [-5.039, 4.358, -11.62], [-7.549, 0.006, -11.617], [-1.262, 2.18, -11.622], [-6.296, 6.533, -11.623], [-3.77, 2.184, -11.62], [-6.293, 2.184, -11.622], [-5.036, 4.361, -10.516], [-1.257, 2.184, -10.517], [0.003, 0.004, -10.513], [-7.554, 4.362, -10.517], [-2.516, 0.002, -10.514], [-2.517, 4.363, -10.514], [-5.034, 0.0, -10.514], [-3.775, 2.181, -10.516], [-6.292, 2.183, -10.512], [-1.258, 0.73, -10.029], [-3.778, 5.089, -10.032], [-1.259, 5.091, -10.031], [-3.776, 0.728, -10.03], [-7.552, 2.909, -10.028], [-6.29, 0.73, -10.028], [-2.516, 2.909, -10.03], [-6.296, 5.088, -10.029], [-5.032, 2.908, -10.027], [-1.255, 0.724, -8.478], [-1.26, 5.089, -8.48], [-3.78, 0.73, -8.479], [-3.779, 5.089, -8.478], [-6.293, 0.725, -8.478], [-7.554, 2.907, -8.478], [-6.295, 5.091, -8.479], [-2.516, 2.905, -8.478], [-5.035, 2.913, -8.478], [-3.772, 3.636, -7.967], [-5.036, 5.818, -7.968], [-2.516, 1.45, -7.97], [-5.038, 1.459, -7.968], [-6.296, 3.637, -7.967], [-2.519, 5.812, -7.966], [-7.551, 1.453, -7.966], [-1.26, 3.636, -7.967], [-7.555, 5.814, -7.964], [-5.035, 5.817, -6.424], [-2.517, 1.453, -6.426], [-3.775, 3.634, -6.423], [-5.033, 1.453, -6.425], [-6.292, 3.636, -6.424], [-2.517, 5.815, -6.422], [-1.257, 3.633, -6.423], [-7.552, 1.455, -6.422], [-7.552, 5.814, -6.421], [-2.517, 0.0, -5.909], [-2.516, 4.361, -5.91], [-3.774, 2.179, -5.912], [-5.033, 4.363, -5.91], [-7.552, 4.36, -5.908], [-8.812, 6.542, -5.909], [-5.035, 0.001, -5.906], [-1.259, 2.18, -5.91], [-6.292, 2.181, -5.912], [-2.518, 4.359, -4.368], [-5.034, 4.365, -4.368], [-3.777, 6.544, -4.367], [-3.779, 2.184, -4.37], [-1.258, 2.183, -4.368], [-5.036, 0.002, -4.364], [-7.556, 4.363, -4.365], [-1.261, 6.543, -4.367], [-6.294, 2.182, -4.37], [-5.036, 2.911, -3.854], [-6.295, 5.088, -3.854], [-6.297, 0.729, -3.854], [-2.519, 2.906, -3.854], [-3.775, 5.09, -3.855], [-3.776, 0.731, -3.854], [-7.552, 2.908, -3.854], [-1.262, 5.089, -3.854], [-1.26, 0.73, -3.854], [-5.036, 2.907, -2.313], [-6.294, 5.088, -2.313], [-6.294, 0.727, -2.313], [-2.518, 2.907, -2.313], [-3.777, 5.088, -2.313], [-3.777, 0.727, -2.313], [-7.553, 2.907, -2.313], [-1.259, 5.088, -2.313], [-1.259, 0.727, -2.313], [-3.777, 3.634, -1.799], [-5.036, 5.814, -1.799], [-5.036, 1.454, -1.799], [-1.259, 3.634, -1.799], [-2.518, 5.814, -1.799], [-2.518, 1.454, -1.799], [-6.294, 3.634, -1.799], [-7.553, 5.814, -1.799], [-7.553, 1.454, -1.799], [-3.777, 3.634, -0.257], [-5.036, 5.814, -0.257], [-5.036, 1.454, -0.257], [-1.259, 3.634, -0.257], [-2.518, 5.814, -0.257], [-2.518, 1.454, -0.257], [-6.294, 3.634, -0.257], [-7.553, 5.814, -0.257], [-7.553, 1.454, -0.257], [-2.518, 4.361, 0.257], [-3.777, 6.541, 0.257], [-3.777, 2.18, 0.257], [-7.553, 4.361, 0.257], [-1.259, 6.541, 0.257], [-1.259, 2.18, 0.257], [-5.036, 4.361, 0.257], [-6.294, 6.541, 0.257], [-6.294, 2.18, 0.257], [-2.518, 4.361, 1.799], [-3.777, 6.541, 1.799], [-3.777, 2.18, 1.799], [-7.553, 4.361, 1.799], [-1.259, 6.541, 1.799], [-1.259, 2.18, 1.799], [-5.036, 4.361, 1.799], [-6.294, 6.541, 1.799], [-6.294, 2.18, 1.799], [-1.259, 5.088, 2.313], [-1.259, 0.727, 2.313], [-2.518, 2.907, 2.313], [-6.294, 5.088, 2.313], [-6.294, 0.727, 2.313], [-7.553, 2.907, 2.313], [-3.777, 5.088, 2.313], [-3.777, 0.727, 2.313], [-5.036, 2.907, 2.313], [-1.263, 5.086, 3.854], [-1.262, 0.728, 3.854], [-2.521, 2.907, 3.853], [-6.295, 5.086, 3.854], [-6.294, 0.725, 3.854], [-7.558, 2.902, 3.854], [-3.778, 5.087, 3.854], [-3.779, 0.726, 3.853], [-5.039, 2.908, 3.854], [-1.262, 3.632, 4.366], [-5.037, 5.815, 4.37], [-6.3, 3.631, 4.366], [-2.521, 5.816, 4.368], [-7.556, 5.812, 4.366], [-5.037, 1.454, 4.367], [-2.522, 1.453, 4.366], [-3.78, 3.632, 4.367], [-7.554, 1.449, 4.368], [-3.775, 3.638, 5.909], [-7.549, 5.811, 5.909], [-2.519, 5.816, 5.911], [-5.033, 5.815, 5.912], [-1.261, 3.632, 5.908], [-6.29, 3.633, 5.908], [-5.033, 1.458, 5.908], [-2.517, 1.459, 5.907], [-7.55, 1.45, 5.909], [-5.034, 0.005, 6.422], [-8.81, 6.538, 6.422], [-1.256, 2.178, 6.421], [-2.516, 4.362, 6.426], [-6.294, 2.18, 6.422], [-7.552, 4.356, 6.42], [-3.776, 6.548, 6.423], [-5.034, 4.362, 6.427], [-3.775, 2.184, 6.422], [-5.034, -0.002, 7.965], [-7.554, -0.004, 7.965], [-6.293, 2.172, 7.965], [-2.52, 4.364, 7.97], [-2.518, 0.002, 7.966], [-1.256, 2.18, 7.965], [-7.554, 4.357, 7.962], [-5.04, 4.365, 7.969], [-3.779, 2.182, 7.966], [-1.258, 0.726, 8.478], [-6.295, 0.719, 8.482], [-6.301, 5.088, 8.48], [-1.256, 5.084, 8.48], [-3.781, 5.09, 8.477], [-3.776, 0.728, 8.479], [-7.549, 2.904, 8.478], [-2.517, 2.908, 8.475], [-5.039, 2.91, 8.476], [-6.289, 0.726, 10.032], [-1.256, 0.725, 10.031], [-1.26, 5.082, 10.029], [-3.778, 0.729, 10.031], [-7.55, 2.905, 10.028], [-6.293, 5.086, 10.03], [-5.034, 2.911, 10.028], [-3.779, 5.086, 10.028], [-2.515, 2.907, 10.029], [-7.555, 5.812, 10.511], [-7.55, 1.452, 10.516], [-5.036, 5.816, 10.514], [-2.516, 1.454, 10.513], [-6.294, 3.634, 10.515], [-5.034, 1.459, 10.52], [-3.774, 3.633, 10.515], [-2.518, 5.811, 10.513], [-1.255, 3.63, 10.518], [-7.555, 5.816, 11.621], [-7.546, 1.458, 11.624], [-6.297, 3.625, 11.623], [-2.522, 5.808, 11.618], [-5.032, 5.821, 11.618], [-5.037, 1.454, 11.624], [-2.522, 1.448, 11.627], [-1.254, 3.633, 11.622], [-3.768, 3.635, 11.628], [-4.195, 3.324, 14.23], [-2.174, 1.749, 14.217], [-7.561, 0.116, 14.274], [-6.455, 4.985, 14.278], [-1.505, 4.182, 14.569], [-6.903, 2.514, 14.566], [-4.769, 0.846, 14.575], [-3.794, 5.77, 14.583], [-7.637, 5.793, 16.402], [-5.427, 4.16, 16.398], [-3.239, 2.514, 16.388], [-1.045, 0.878, 16.397], [-7.982, 3.296, 16.751], [-5.81, 1.68, 16.761], [-2.63, 4.924, 16.75], [-3.605, 0.036, 16.762], [-6.16, 5.656, 18.575], [-3.949, 4.025, 18.58], [-1.756, 2.394, 18.576], [-7.113, 0.755, 18.572], [-1.161, 4.803, 18.912], [-6.511, 3.168, 18.918], [-4.31, 1.535, 18.915], [-3.365, 6.44, 18.911], [-7.241, 6.52, 20.813], [-5.037, 4.884, 20.816], [-2.833, 3.246, 20.813], [-0.631, 1.612, 20.81], [-7.583, 4.028, 21.156], [-5.383, 2.387, 21.154], [-3.193, 0.754, 21.147], [-2.245, 5.666, 21.151]]}}], "notes_on_the_results": {"notes": ["the search could add or remove atoms at the chemical potentials given, as if from a reservoir, and the interface energy includes what that gained; had the two crystals been their only source, with pure elements left over, the same cells would give 1.89 J/m², or less if those elements reacted in turn"]}, "run_times": ["structure search with the learned potential PET-MAD, 6 runs (190 to 274 atoms): 832 to 2,093 s each on 16 vCPUs (AMD EPYC, Intel Xeon).", "r²SCAN relaxation in our DFT code, 4 runs (190 to 264 atoms): 457 to 1,282 s each on 16 vCPUs (Intel Xeon).", "r²SCAN single point in our DFT code, 4 runs (190 to 264 atoms): 682 to 1,628 s each on 16 vCPUs (AMD EPYC, Intel Xeon)."]}